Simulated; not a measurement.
{"formula": "Ca2CuF6", "space_group": "Cmce", "property": "relaxed structure and formation energy", "method": {"name": "r²SCAN", "program": "dft", "known_error": "On oxides and halides in our tests, it missed measured formation enthalpies by 0.07 eV per atom and volumes by 1% on average. Its competing phases and elements may have used any of our builds. Put on one zero, their energies agreed within 0.13 meV per atom in nine of ten, but about one magnetic run in fifty ended in another state."}, "notes": ["A learned potential took the relaxation's first steps, and DFT finished it. No distortion of lower symmetry was looked for, except any that an order of spins or orbitals brings, so the crystal may be unstable against one.", "The hull is built from a list of measured and predicted phases of these elements, in the same method. Most of those were relaxed by a learned potential and then loosely by DFT, which in a few left the potential's cell as it was.", "In our tests the cohesive energies of 22 transition metals missed by 0.4 eV per atom on average, and a compound carries its elements' errors in proportion.", "A label such as F1 counts that element's sites, in the structure's order.", "The formation energy is relative to fcc Ca, fcc Cu and F₂ molecules.", "Our list of phases has no other structure of this formula, so none was compared.", "r²SCAN can choose the wrong magnetic order, or give one to a crystal that really has none."], "caution": "Some of these results are doubtful; see the notes after them.", "structure": {"cell": {"a": 15.794, "b": 5.411, "c": 5.405}, "sites": [["Ca", "8d", 0.3357, 0, 0], ["Cu", "4a", 0, 0, 0], ["F", "8e", 0.25, 0.2384, 0.25], ["F", "16g", 0.0837, 0.1766, 0.8224]], "relaxed_in": "r²SCAN", "before_relaxation": {"source": "a guess, made by putting other elements into another crystal's structure, and relaxing or resizing it with learned potentials", "space_group": "Cmce", "cell": {"a": 15.712, "b": 5.43, "c": 5.421}, "sites": [["Ca", "8d", 0.3359, 0, 0], ["Cu", "4a", 0, 0, 0], ["F", "8e", 0.25, 0.2401, 0.25], ["F", "16g", 0.0834, 0.1773, 0.822]]}}, "values": {"formation_energy_eV_per_atom": -3.451, "energy_above_hull_meV_per_atom": 4, "cohesive_energy_eV_per_atom": 4.93, "band_gap_eV": 2.38, "gap_is_direct": false, "least_direct_gap_eV": 2.42, "density_g_per_cm3": 3.71, "volume_Å3_per_atom": 12.83, "magnetic_order": "ferromagnetic", "kind_of_order_is_decided_in_this_method": false, "net_moment_μB_per_formula_unit": 1.0, "dimensions_of_bonding": 3, "is_polar": false, "nearest_neighbours_Å": {"Cu–F": 1.89, "Ca–F": 2.31}, "neighbours": {"Ca": "8 F at 2.31 to 2.38 Å", "Cu": "4 F at 1.89 Å [CuF₄ square]", "F1": "4 Ca (2 at 2.31 and 2 at 2.38 Å)", "F2": "1 Cu at 1.89 Å and 2 Ca at 2.36 and 2.37 Å"}, "shortest_distances_of_other_pairs_Å": {"Ca–Cu": 3.75, "Ca–Ca": 3.82, "Cu–Cu": 3.82}, "lowest_mixture_of_other_formulas": [{"formula": "CaCuF4", "space_group": "I4/mcm", "share_of_atoms": 0.667, "formation_energy_eV_per_atom": -3.06, "structure_is_from": "the Materials Project"}, {"formula": "CaF2", "space_group": "Fm-3m", "share_of_atoms": 0.333, "formation_energy_eV_per_atom": -4.245, "structure_is_from": "the Materials Project"}], "energy_above_that_mixture_meV_per_atom": 4}, "notes_on_the_results": {"notes": ["The lowest orders that were compared lie within 1 meV per magnetic atom of each other, so in this method the crystal would order only below about 10 K, if at all, unless other pairs of spins couple more strongly.", "Through its 8 F, Ca shares edges with 8 Ca, and corners with 4 Cu. Through its 4 F, Cu shares corners with 8 Ca.", "The relaxed crystal is itself among the listed phases, one built by analogy with a form of Sr₂CuF₆.", "The magnetic order is undecided, since the lowest states are too close to rank with confidence.", "The gap depends on the order: in r²SCAN and on the same k-points, another state, with opposed spins and no net moment, has a gap that is 0.05 eV wider.", "The band gap is indirect, from the zone-boundary point k = (1, 0, 0) to a point near k = (0, 0.52, 0.17). Both edges of the gap belong to the minority spin. The least direct gap within one spin lies at the zone-boundary point k = (1, 0, 0). Here k is in the reciprocal axes of the conventional cell.", "Without a U, the gap in r²SCAN of a compound with moments on an open d shell can be several times too narrow."]}, "run_times": {"relaxation_and_ground_state": ["The learned potential PET-MAD, first guess at the structure, which DFT may not use (18 atoms): 12 s on 4 vCPUs (Intel Xeon).", "r²SCAN single point, 8 runs: from 7 s (18 atoms, 36 k-points, light settings) to 20 s (36 atoms, 18 k-points, spin-polarised, light settings) on 4 vCPUs (AMD EPYC), summing to 1.9 min.", "r²SCAN single point, 5 runs (spin-polarised): from 10 s (36 atoms, 18 k-points, light settings) to 25 s (18 atoms, 200 k-points) on 16 vCPUs (AMD EPYC), summing to 78 s.", "r²SCAN relaxation (18 atoms, 36 k-points, spin-polarised, 5 steps): 11 s on 16 vCPUs (AMD EPYC).", "r²SCAN single point with band energies, 2 runs (18 atoms, 200 k-points, spin-polarised): 18 s (bands at 35 k-points) and 23 s (bands at 73 k-points) on 16 vCPUs (AMD EPYC).", "Together these used 43 vCPU-minutes."]}}